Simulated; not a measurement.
{"formula": "C11H12N2O2", "space_group": "P2_1", "property": "refractive index and optical absorption", "method": {"name": "r²SCAN+rVV10 by independent particles, moved to HSE06's gap, without excitons, local fields, phonons or spin–orbit coupling", "program": "dft", "known_error": "In our tests on three crystals of molecules or rare-gas atoms the refractive index was 6 to 9% too high, partly because their relaxed cells are denser than the measured ones."}, "notes": ["Local fields, which are strong in a molecule or a molecular ion, would lower the index most along its bonds, and can halve the birefringence, though they hardly changed a carbonate's.", "The onsets rest on HSE06's gap, which is too narrow in such crystals, and leave out excitons, which lower a real edge and so take back much of that error, or reverse it. In our two tests, that gap lay 0.3 and 0.4 eV above the measured edge of absorption.", "Coordinates of k are in the reciprocal axes of the conventional cell.", "The remaining notes are on the crystal's structure and ground state.", "In a crystal of molecules, the gap in r²SCAN+rVV10 was typically 35 to 45% narrower than by G₀W₀ in our tests."], "structure": {"cell": {"a": 4.799, "b": 9.873, "c": 10.199, "beta": 100.95}, "sites": [["C", "2a", 0.0109, 0, 0.3337], ["C", "2a", 0.0215, 0.6333, 0.4801], ["C", "2a", 0.1866, 0.0546, 0.9735], ["C", "2a", 0.2152, 0.699, 0.6024], ["C", "2a", 0.2043, 0.5602, 0.3946], ["C", "2a", 0.2492, 0.5875, 0.7083], ["C", "2a", 0.2716, 0.1861, 0.9519], ["C", "2a", 0.279, 0.9491, 0.9023], ["C", "2a", 0.4451, 0.2116, 0.8603], ["C", "2a", 0.4554, 0.9725, 0.8112], ["C", "2a", 0.4618, 0.605, 0.2107], ["H", "2a", 0.0515, 0.0334, 0.045], ["H", "2a", 0.1154, 0.2085, 0.5788], ["H", "2a", 0.1013, 0.7855, 0.6329], ["H", "2a", 0.2016, 0.2707, 1.0052], ["H", "2a", 0.2088, 0.7364, 0.2926], ["H", "2a", 0.2627, 0.6241, 0.8104], ["H", "2a", 0.2163, 0.846, 0.9189], ["H", "2a", 0.3058, 0.9836, 0.5091], ["H", "2a", 0.415, 0.7346, 0.579], ["H", "2a", 0.4356, 0.5237, 0.7082], ["H", "2a", 0.4686, 0.3896, 0.2413], ["H", "2a", 0.5101, 0.3142, 0.8431], ["O", "2a", 0.0936, 0.9098, 0.2668], ["O", "2a", 0.2854, 0.4429, 0.4208], ["N", "2a", 0.1397, 0.0374, 0.4575], ["N", "2a", 0.283, 0.6387, 0.2999]], "relaxed_in": "r²SCAN+rVV10", "starting_structure": "a measured one from the Crystallography Open Database"}, "values": {"refractive_index_at_long_wavelengths": 1.74, "electronic_permittivity": 3.02, "refractive_index_at_589_nm": 1.78, "refractive_index_at_589_nm_by_polarisation": {"at 40° from a": 1.58, "along b": 1.81, "at 29° from c": 1.92}, "birefringence_at_long_wavelengths": 0.295, "birefringence_at_589_nm": 0.341, "abbe_number": 25, "onset_of_direct_absorption_at_1_per_μm_eV": 4.65, "onset_above_band_gap_eV": 0.03, "onset_of_direct_absorption_at_10_per_μm_eV": 4.69, "direct_absorption_at_589_nm_per_μm": 0, "efficiency_of_an_ideal_solar_cell_0.5_μm_thick_by_direct_absorption_percent": 0.0}, "ground_state": {"method": "r²SCAN+rVV10", "program": "dft", "energy_above_hull_meV_per_atom": 146, "magnetic_order": "none"}, "notes_on_the_results": {"notes": ["Every transition is moved up by 0.77 eV, which makes the least direct gap 4.63 eV, as in HSE06. That is also its band gap, to within 0.02 eV.", "The transition across r²SCAN+rVV10's least direct gap, at the zone-boundary point k = (0.5, 0, 0), is forbidden or nearly so: its Kane energy 2|p|²/m is under 0.01 eV. The first transition at that point whose mean Kane energy is 1 eV or more lies 0.12 eV higher. But absorption is strong just above that gap, so the transition across the least direct gap doesn't describe the edge.", "Some polarisation reaches 1 per μm at 4.64 eV, and at 5.02 eV all of them do, a spread of 0.38 eV. The first polarisation lies at 35° from a and the last at 39° from a, 74° apart.", "Up to 12 eV, the mean ε₂, smoothed by 0.1 eV, has peaks of 3.1 at 5.1 eV, 1.9 at 6.5 eV and 2.4 at 7.2 eV.", "The remaining notes are on the crystal's structure and ground state.", "Its volume ends 6% smaller than in the measured structure from which it began. The calculation leaves out thermal and zero-point expansion."]}, "run_times": {"this_property": ["HSE06 single point with band energies (54 atoms, 12 k-points, bands at 7 k-points): 37 s on 16 vCPUs (AMD EPYC).", "r²SCAN+rVV10 single point with independent-particle optics (54 atoms, 45 k-points, 200 bands, k·p interpolation between the k-points): 25 s on 16 vCPUs (AMD EPYC).", "r²SCAN+rVV10 single point with independent-particle optics (54 atoms, 45 k-points, 1 k-point for the optics, 79 empty bands): 34 s on 16 vCPUs (AMD EPYC).", "Together these used 26 vCPU-minutes."]}}